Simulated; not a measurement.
{"formula": "Th7Pb", "space_group": "Fm-3m", "property": "optical response and colour of a metal", "method": {"name": "r²SCAN", "program": "dft", "known_error": "In our tests on 21 metals, its reflectance near 633 nm missed the measured one by 4 percentage points in the median, but by 19 to 28 in copper, TiN and AuAl₂, and in an earlier test by 38 in VN."}, "notes": ["The spectrum is that of independent particles, without local fields or spin–orbit coupling. The free electrons' damping isn't calculated, but taken as 0.1 eV. The transitions between bands are smeared by 0.1 eV, and their lifetimes, which would smooth peaks and dips, are left out.", "A reflectance is a flat surface's at normal incidence, and the colour is that of its mirror reflection in daylight. They and ε are means over polarisations. The film is free-standing and has that mean ε, and the sunlight is AM1.5G. The sphere is far smaller than the wavelength, and a value for a range is a mean over photon energy.", "The lowest plasmon is taken as the first energy at which ε₁ rises through zero with an ε₂ under 2, or under 5 if that zero is sharp. The strongest peak of energy loss can lie far higher. Over 8 eV ε₁ often grazes zero, so the plasmon can be many eV wide, and another zero could have counted. Its energy hasn't been tested against measurement."], "structure": {"cell": {"a": 9.995}, "sites": [["Th", "4a", 0, 0, 0], ["Th", "24d", 0, 0.25, 0.25], ["Pb", "4b", 0.5, 0.5, 0.5]], "relaxed_in": "r²SCAN", "starting_structure": "a calculated one from the Alexandria database"}, "values": {"unscreened_plasma_energy_of_free_electrons_eV": 4.19, "lowest_plasmon_eV": 11.67, "interband_onset_eV": null, "reflectance_percent": {"450 nm": 72, "550 nm": 73, "633 nm": 73, "650 nm": 74}, "permittivity_at_633_nm": {"ε1": -20, "ε2": 29}, "interband_ε2": {"0.5 eV": 229, "0.75 eV": 116, "1 eV": 65, "1.25 eV": 55, "1.5 eV": 39, "2 eV": 29, "3 eV": 13, "5 eV": 7.5}, "plasmonic_quality_−ε1/ε2_at_633_nm": 0.68, "colour_CIELAB": {"L*": 89, "a*": 0, "b*": 1, "C*": 1}, "sunlight_absorbed_by_an_opaque_piece_percent": 23, "daylight_through_a_10_nm_film_percent": 14, "absorption_of_a_small_sphere_in_water_um2_per_um3": {"400 to 700 nm": 9.5, "700 to 1350 nm": 2.3}, "mean_interband_ε2_from_800_to_2500_nm": 88}, "ground_state": {"method": "r²SCAN", "program": "dft", "energy_above_hull_meV_per_atom": 44, "magnetic_order": "none"}, "notes_on_the_results": {"notes": ["With the transitions between bands, the lowest plasmon lies at 11.67 eV, where the mean ε₁ rises through zero and ε₂, with the free electrons' part, is 0.78.", "The mean ε₂ of the transitions between bands is already over 1 at 0.3 eV, the lowest energy that is looked at, so no onset is given. A clear window, in which it stays under 1 just above the plasmon, is looked for only where the plasmon lies under 5 eV.", "The absorption of a small sphere of it in water has no strong, clear peak between 0.5 and 5 eV, but rises to 66 μm² per μm³ by 5 eV. The sphere's plasmon needs ε₁ near −3.5 and a small ε₂."]}, "run_times": {"this_property": ["r²SCAN single point with independent-particle optics (8 atoms, 6×6×6 k-mesh, 203 bands, k·p interpolation between the k-points): 87 s on 4 vCPUs (Intel Xeon)."]}}